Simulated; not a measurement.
{"material": "amorphous SiO₂/largely crystalline HfO₂ with an oxide layer of 75% Ca and 25% In", "family": "dipole layers between amorphous silica and largely crystalline hafnia", "design": {"dopant": "In", "codopant": "Ca", "share": 75}, "added_cations_1e14_per_cm2": {"Ca": 5.44, "In": 1.81}, "method": "Learned potentials made this structure. NEP89 quenched the two films, and PET-MAD relaxed them, and then, with every mass set to 25 u, melted the middle of the stack at 5000 K, held it at 3200 K for 4.5 ps, cooled it to 1400 K in 9 ps and then to 100 K, and relaxed it. r²SCAN at 500 eV (PAW, Γ point, dipole correction) then relaxed it for up to 12 steps, towards 0.12 eV/Å. Atoms tagged 0 stayed where the potentials put them, and those tagged 2 moved as one body. The undoped stacks' and crystalline oxides' values were calculated beforehand in the DFT code, with the same PAW files. A threshold shift is the vacuum step of a blank, which is the same stack with a layer of HfO₂, less this stack's.", "check_against_measurements": "This method missed its check: for six elements, differences between mean shifts were 0.32 V off, where 0.25 was allowed and predicting no change gives 0.44. That supports a large change's direction, and not its size. The other quantities are unchecked. No measured shift was compared for Ca. No measured shift was compared for In.", "limits": "There is no silicon channel, gate metal or fixed charge, and the layer was put at the interface by hand. The potentials have no explicit long-range electrostatics. PET-MAD's energies favour large dipoles more than r²SCAN's do, so it probably exaggerates differences between layers. The slab's free faces can set its gap. The melt's height is fixed by an assumed volume for each oxide, which the added thickness mostly repeats.", "note": "This is one small glass. Its step scatters from glass to glass by 0.6 to 1.2 V, depending on the layer, so only the mean of many is a prediction. A state's shares are as the DFT code divides it among the atoms, and another division would give other shares.", "zero_of_the_shifts": "The blank only adds HfO₂ to HfO₂, which should shift nothing, yet its vacuum step lies 0.26 ± 0.05 V from that of the stack with no layer, for an unknown cause. So the zero of these shifts is unsure by about that much, and those from the blank were mostly more negative than the measured ones.", "threshold_shift_of_all_cells_V": {"mean": -0.703, "standard_error": 0.071, "cells": 127, "mean_from_the_stack_with_no_layer": -0.442}, "r2SCAN": {"vacuum_step_hafnia_less_silica_eV": -0.466, "slab_gap_eV": 3.639, "highest_filled_state_shares": {"O": 0.95, "Si": 0.0, "Hf": 0.0, "Ca": 0.02, "In": 0.03}, "lowest_empty_state_shares": {"O": 0.5, "Si": 0.03, "Hf": 0.33, "Ca": 0.07, "In": 0.06}, "threshold_shift_V": -0.268, "largest_force_left_eV_per_angstrom": 0.106, "dopants": {"Ca": {"effective_coordination_number": 4.78, "oxygen_bond_angstrom": 2.336, "share_of_its_oxygens_on_Si": 0.65, "share_of_its_oxygens_on_Hf": 0.5}, "In": {"effective_coordination_number": 4.32, "oxygen_bond_angstrom": 2.106, "share_of_its_oxygens_on_Si": 0.62, "share_of_its_oxygens_on_Hf": 0.25}}, "Si_O_Si_bridges": 40, "oxygens_on_one_Si": 17, "O_O_bonds": 0}, "structure_from_the_learned_potentials": {"cell_angstrom": [10.5, 10.5, 29.0], "elements": "O O Si O O O O O O O Si O O O Si Si O O Si Si O O Si Si O O Si O Si Si O Si Si Si Si Si O Si Si O Si O Si O O O O O Si O O O O O O Si O O O O O O O Si O O Si O O O O O O Hf Hf Hf O O O Hf O O O O O Hf O O O Hf Hf Hf O O O Hf O O O O O Hf O O O O O O O Hf O O O O Hf O Hf O O Hf Hf O O O Hf O O O O O Hf O Hf Hf Hf Hf O Hf O O O Hf O Hf Ca Ca Ca Ca In O Ca O O In O O O Ca O O O", "tags": "10100010110100101111011010000011100011111111101011110000100000100001011122112221211122111112122221211212212122121111121221112222222111121112222111111111111111111", "positions_angstrom": [[8.544, 8.72, 10.248], [10.096, 2.97, 6.262], [1.03, 9.816, 11.505], [10.276, 7.886, 8.385], [8.275, 9.634, 7.741], [0.673, 5.413, 7.503], [8.678, 5.471, 10.346], [6.567, 9.819, 5.596], [1.206, 6.257, 9.904], [8.819, 5.094, 14.02], [7.968, 6.648, 6.61], [7.463, 0.103, 11.898], [10.433, 0.871, 7.806], [6.603, 4.826, 8.603], [4.67, 9.271, 13.511], [10.237, 1.318, 6.251], [2.874, 2.595, 13.788], [3.321, 5.375, 14.256], [2.665, 3.979, 14.808], [2.23, 5.519, 10.924], [8.426, 7.992, 5.755], [3.777, 2.06, 11.332], [5.34, 9.178, 16.352], [3.906, 7.888, 8.161], [3.53, 6.454, 11.361], [9.047, 0.356, 5.627], [1.273, 0.52, 8.637], [5.052, 3.951, 6.781], [8.095, 9.594, 6.129], [8.754, 8.41, 8.693], [4.553, 0.115, 16.507], [4.822, 7.38, 10.988], [3.156, 2.646, 9.918], [2.573, 0.771, 6.097], [4.541, 2.48, 7.232], [5.128, 10.182, 6.262], [1.22, 8.323, 11.982], [7.892, 3.899, 14.704], [8.547, 9.475, 11.72], [9.996, 10.309, 11.824], [7.046, 5.187, 10.1], [5.187, 8.414, 12.178], [3.175, 1.392, 12.723], [2.813, 4.196, 10.193], [1.39, 5.394, 12.27], [2.347, 10.496, 7.533], [4.441, 7.812, 16.507], [4.578, 6.407, 8.012], [9.064, 3.777, 10.24], [9.853, 3.051, 11.362], [6.082, 6.304, 10.77], [7.328, 3.592, 10.594], [7.896, 7.128, 8.18], [5.435, 1.147, 6.944], [3.135, 2.264, 6.436], [9.962, 4.317, 7.224], [4.452, 0.433, 13.162], [4.354, 2.448, 8.838], [2.32, 7.533, 7.922], [6.473, 6.124, 6.253], [8.878, 5.3, 6.5], [1.109, 0.936, 5.416], [4.365, 8.266, 9.689], [0.96, 6.769, 8.397], [9.624, 3.639, 8.671], [4.681, 8.892, 7.147], [5.628, 5.337, 7.404], [1.858, 1.881, 9.352], [3.78, 10.468, 5.338], [8.656, 8.288, 12.824], [1.864, 0.515, 12.33], [1.186, 9.979, 9.872], [5.738, 5.643, 21.652], [6.993, 2.141, 23.233], [8.385, 3.959, 18.204], [6.056, 2.121, 19.53], [8.461, 5.646, 21.838], [5.739, 2.142, 21.651], [5.701, 0.393, 23.608], [10.09, 5.507, 15.645], [5.699, 7.398, 23.607], [1.963, 0.335, 19.888], [2.013, 2.082, 17.976], [9.934, 5.604, 17.8], [0.446, 3.894, 23.6], [9.578, 7.394, 22.126], [9.38, 0.113, 15.162], [4.604, 5.545, 17.995], [8.853, 3.815, 16.095], [3.362, 0.393, 18.354], [0.672, 9.2, 19.426], [6.995, 9.14, 23.233], [4.446, 9.156, 18.582], [3.214, 2.144, 21.847], [5.742, 9.139, 21.65], [9.576, 3.894, 22.125], [0.447, 0.393, 23.6], [6.74, 9.14, 17.269], [8.463, 9.143, 21.839], [7.303, 5.61, 17.932], [3.27, 8.678, 13.955], [4.325, 7.396, 22.138], [9.769, 7.209, 19.916], [8.143, 7.392, 23.656], [2.888, 3.894, 23.66], [7.09, 7.511, 19.55], [5.7, 3.896, 23.608], [1.862, 3.928, 19.802], [8.14, 3.894, 23.652], [1.738, 9.143, 23.233], [9.828, 3.676, 19.662], [0.446, 7.394, 23.6], [4.511, 7.163, 20.026], [7.158, 0.395, 19.485], [5.916, 5.638, 19.534], [4.597, 2.219, 18.12], [0.842, 2.046, 19.633], [0.489, 5.638, 21.644], [7.301, 2.323, 17.719], [1.739, 5.642, 23.232], [6.995, 5.644, 23.233], [4.558, 3.941, 19.996], [1.784, 7.42, 19.737], [7.104, 3.897, 19.806], [9.576, 0.395, 22.127], [3.211, 9.146, 21.847], [2.887, 0.394, 23.662], [3.212, 5.645, 21.846], [0.486, 2.142, 21.645], [8.142, 0.392, 23.655], [4.327, 0.395, 22.138], [2.077, 9.202, 17.921], [8.598, 7.322, 18.149], [3.332, 7.429, 18.34], [6.096, 9.262, 19.594], [4.328, 3.896, 22.136], [3.585, 3.663, 16.122], [3.265, 3.89, 18.3], [4.631, 0.562, 20.05], [0.488, 9.139, 21.645], [8.459, 2.143, 21.839], [1.74, 2.143, 23.232], [2.886, 7.394, 23.66], [0.759, 5.661, 19.464], [8.481, 0.28, 17.454], [9.768, 1.576, 13.341], [6.458, 1.932, 12.068], [5.034, 5.771, 15.779], [2.213, 7.027, 13.477], [5.775, 9.188, 14.708], [9.806, 6.363, 12.274], [8.793, 7.144, 16.079], [7.824, 2.562, 13.795], [9.404, 8.66, 14.809], [1.1, 4.216, 15.158], [9.954, 0.537, 19.797], [2.126, 5.672, 17.908], [5.458, 2.216, 16.068], [6.379, 4.182, 15.132], [9.704, 8.992, 18.014], [0.358, 7.032, 14.473]]}, "structure_after_r2SCAN": {"cell_angstrom": [10.5, 10.5, 29.0], "elements": "O O Si O O O O O O O Si O O O Si Si O O Si Si O O Si Si O O Si O Si Si O Si Si Si Si Si O Si Si O Si O Si O O O O O Si O O O O O O Si O O O O O O O Si O O Si O O O O O O Hf Hf Hf O O O Hf O O O O O Hf O O O Hf Hf Hf O O O Hf O O O O O Hf O O O O O O O Hf O O O O Hf O Hf O O Hf Hf O O O Hf O O O O O Hf O Hf Hf Hf Hf O Hf O O O Hf O Hf Ca Ca Ca Ca In O Ca O O In O O O Ca O O O", "tags": "10100010110100101111011010000011100011111111101011110000100000100001011122112221211122111112122221211212212122121111121221112222222111121112222111111111111111111", "positions_angstrom": [[8.586, 8.644, 10.251], [10.096, 2.97, 6.262], [0.868, 9.792, 11.465], [10.276, 7.886, 8.385], [8.275, 9.634, 7.741], [0.673, 5.413, 7.503], [8.694, 5.475, 10.308], [6.567, 9.819, 5.596], [1.197, 6.235, 9.885], [8.661, 4.97, 13.711], [7.968, 6.648, 6.61], [7.219, -0.031, 11.626], [10.433, 0.871, 7.806], [6.603, 4.826, 8.603], [4.589, 9.231, 13.403], [10.237, 1.318, 6.251], [2.702, 2.546, 13.555], [3.192, 5.302, 14.113], [2.468, 3.909, 14.552], [2.203, 5.499, 10.917], [8.426, 7.992, 5.755], [3.746, 1.947, 11.234], [5.01, 8.944, 16.198], [3.906, 7.888, 8.161], [3.507, 6.432, 11.303], [9.047, 0.356, 5.627], [1.273, 0.52, 8.637], [5.052, 3.951, 6.781], [8.095, 9.594, 6.129], [8.754, 8.41, 8.693], [4.239, -0.075, 16.138], [4.81, 7.337, 10.946], [3.132, 2.637, 9.885], [2.573, 0.771, 6.097], [4.541, 2.48, 7.232], [5.128, 10.182, 6.262], [0.991, 8.289, 11.941], [7.758, 3.708, 14.312], [8.434, 9.485, 11.679], [9.859, 10.374, 11.787], [7.072, 5.17, 10.092], [5.164, 8.37, 12.119], [3.104, 1.304, 12.6], [2.807, 4.172, 10.207], [1.321, 5.411, 12.232], [2.347, 10.496, 7.533], [4.133, 7.536, 16.056], [4.578, 6.407, 8.012], [9.104, 3.779, 10.246], [9.974, 3.079, 11.32], [6.074, 6.264, 10.755], [7.385, 3.578, 10.566], [7.896, 7.128, 8.18], [5.435, 1.147, 6.944], [3.135, 2.264, 6.436], [9.962, 4.317, 7.224], [4.4, 0.414, 13.108], [4.354, 2.448, 8.838], [2.32, 7.533, 7.922], [6.473, 6.124, 6.253], [8.878, 5.3, 6.5], [1.109, 0.936, 5.416], [4.369, 8.266, 9.673], [0.96, 6.769, 8.397], [9.624, 3.639, 8.671], [4.681, 8.892, 7.147], [5.628, 5.337, 7.404], [1.834, 1.894, 9.31], [3.78, 10.468, 5.338], [8.546, 8.332, 12.805], [1.776, 0.442, 12.262], [1.115, 9.971, 9.848], [5.344, 5.412, 21.224], [6.598, 1.91, 22.805], [8.016, 3.768, 17.808], [5.707, 1.897, 19.135], [8.067, 5.414, 21.41], [5.344, 1.91, 21.223], [5.306, 0.161, 23.18], [9.858, 5.378, 15.362], [5.305, 7.166, 23.179], [1.59, 0.111, 19.461], [1.702, 1.862, 17.572], [9.527, 5.424, 17.468], [0.052, 3.662, 23.171], [9.183, 7.162, 21.698], [9.344, 0.094, 15.067], [4.223, 5.361, 17.631], [8.61, 3.637, 15.761], [3.01, 0.183, 17.927], [0.329, 8.961, 18.998], [6.601, 8.908, 22.805], [4.219, 8.919, 17.954], [2.819, 1.913, 21.419], [5.347, 8.907, 21.221], [9.181, 3.662, 21.697], [0.052, 0.161, 23.172], [6.496, 8.831, 17.042], [8.068, 8.911, 21.411], [6.884, 5.41, 17.459], [3.111, 8.743, 13.7], [3.931, 7.165, 21.709], [9.41, 7.051, 19.505], [7.748, 7.16, 23.228], [2.493, 3.662, 23.231], [6.732, 7.245, 19.229], [5.305, 3.664, 23.18], [1.476, 3.711, 19.38], [7.746, 3.662, 23.223], [1.343, 8.911, 22.805], [9.445, 3.444, 19.255], [0.051, 7.162, 23.172], [4.15, 7.031, 19.591], [6.792, 0.17, 19.147], [5.553, 5.441, 19.139], [4.265, 1.992, 17.741], [0.481, 1.826, 19.208], [0.094, 5.406, 21.215], [6.957, 2.116, 17.335], [1.345, 5.41, 22.804], [6.6, 5.412, 22.804], [4.185, 3.72, 19.59], [1.441, 7.193, 19.313], [6.724, 3.707, 19.388], [9.182, 0.163, 21.699], [2.816, 8.914, 21.419], [2.492, 0.162, 23.234], [2.817, 5.414, 21.418], [0.091, 1.91, 21.217], [7.748, 0.16, 23.226], [3.932, 0.163, 21.71], [1.772, 8.966, 17.513], [8.188, 7.145, 17.753], [2.974, 7.18, 17.893], [5.735, 9.018, 19.204], [3.933, 3.664, 21.708], [3.363, 3.482, 15.839], [2.922, 3.669, 17.918], [4.262, 0.253, 19.607], [0.093, 8.907, 21.217], [8.065, 1.911, 21.411], [1.345, 1.911, 22.803], [2.491, 7.162, 23.232], [0.392, 5.457, 19.062], [8.215, 0.136, 17.229], [9.991, 1.662, 13.367], [6.401, 1.863, 11.879], [5.045, 5.557, 15.524], [2.11, 7.021, 13.477], [5.649, 9.044, 14.603], [9.772, 6.515, 12.122], [8.453, 6.944, 15.703], [7.905, 2.37, 13.445], [9.276, 8.628, 14.794], [0.878, 4.06, 14.828], [9.582, 0.314, 19.296], [1.73, 5.456, 17.471], [5.154, 1.972, 15.675], [6.183, 3.873, 14.598], [9.416, 8.738, 17.53], [0.244, 6.979, 14.431]]}, "run_times": ["melt and quench of 2 cells with the learned potential PET-MAD, 64 runs (161 atoms): 2,178 to 7,550 s each on 4 vCPUs (AMD EPYC, Intel Xeon).", "r²SCAN relaxation, 127 runs (161 atoms): 115 to 838 s each on 16 vCPUs (AMD EPYC, Intel Xeon).", "HSE06 single point, 4 runs (161 atoms): 594 to 730 s each on 16 vCPUs (AMD EPYC)."]}